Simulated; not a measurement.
{"formula": "Cs2LiScBi2", "space_group": "Ibam", "property": "effective masses", "method": {"name": "r²SCAN+rVV10 without spin–orbit coupling or phonons, as the bare bands' conductivity masses, averaged over each edge's carriers at 300 K", "program": "The DFT code and BoltzTraP2 26.3.1", "known_error": "Without spin–orbit coupling, masses in compounds of Tl, Pb, Bi, Po or At can be far off, and in our tests on two lead chalcogenides were about four times the measured ones or more."}, "notes": ["A carrier's mass is the harmonic mean over directions.", "The distance to the next band is the least at one k-point, among the states within 0.1 eV of the edge.", "Spin–orbit coupling on its heavy atoms can change the masses markedly.", "Coordinates of k are in the reciprocal axes of the conventional cell.", "The remaining notes are on the crystal's structure and ground state.", "With spin–orbit coupling a gap in r²SCAN+rVV10 is usually too narrow, so it needn't be nearer the real one than the gap without."], "caution": "The crystal's structure or ground state is in some doubt; see the notes after the results.", "structure": {"cell": {"a": 7.259, "b": 17.341, "c": 7.276}, "sites": [["Cs", "8j", 0.2233, 0.1783, 0], ["Li", "4a", 0, 0, 0.25], ["Sc", "4b", 0.5, 0, 0.25], ["Bi", "8j", 0.2371, 0.4123, 0]], "relaxed_in": "r²SCAN+rVV10", "starting_structure": "a calculated one from the Alexandria database"}, "values": {"electron_mass_mₑ": 2.5, "electron_masses_by_direction_mₑ": {"along c": 1.4, "along a": 2.2, "along b": 15}, "electron_density_of_states_mass_mₑ": 4.1, "effective_density_of_conduction_states_at_300_K_per_cm3": 2.1e+20, "conduction_bottom_at": "near k = (0.5, 0, 0)", "distance_to_the_next_conduction_band_eV": 0.02, "hole_mass_mₑ": 0.81, "hole_masses_by_direction_mₑ": {"along a": 0.49, "along c": 0.63, "along b": 17}, "hole_density_of_states_mass_mₑ": 1.6, "effective_density_of_valence_states_at_300_K_per_cm3": 4.9e+19, "valence_top_at": "near k = (0.5, 0, 0)", "distance_to_the_next_valence_band_eV": 0.61}, "ground_state": {"method": "r²SCAN+rVV10", "program": "dft", "energy_above_hull_meV_per_atom": 0, "magnetic_order": "none"}, "notes_on_the_results": {"notes": ["The remaining notes are on the crystal's structure and ground state.", "Spin–orbit coupling narrows the gap in r²SCAN+rVV10 little, if at all. In our tests on such compounds of Pb, Bi or Po, that gap was typically 20 to 30% narrower than HSE06's, which may itself be too wide."]}, "run_times": {"this_property": ["r²SCAN+rVV10 single point with band energies, 5 runs (12 atoms, 24 k-points): from 12 s (bands at 26 k-points) to 48 s (bands at 320 k-points) on 16 vCPUs (Intel Xeon), summing to 2.6 min.", "r²SCAN+rVV10 single point with band energies, 2 runs (12 atoms, 24 k-points): 10 s (bands at 2 k-points) and 24 s (bands at 7 k-points) on 4 vCPUs (Intel Xeon).", "BoltzTraP2, band interpolation and Boltzmann transport (12 atoms, 5 bands, 415 irreducible k-points): 13 s on 4 vCPUs (AMD EPYC).", "Together these used 45 vCPU-minutes."]}}